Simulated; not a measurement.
{"material": "a (110) superlattice of rutile TiO₂ and SnO₂, with 2 and 2 planes of cations in turn, stress-free", "wanted": "its permittivity, soft modes and gap, as a capacitor's dielectric", "series": ["a (110) superlattice of rutile TiO₂ and SnO₂, stress-free: the number of planes of each changes", "a (110) superlattice of rutile TiO₂ and another oxide, with 2 and 2 planes of cations in turn, stress-free: that oxide changes", "a (hkl) superlattice of rutile TiO₂ and SnO₂, with 2 and 2 planes of cations in turn, stress-free: the layers' plane changes"], "method": "Plane-wave PAW DFT in VASP 6.6.1 (a patched build, r10), at 0 K and without spin, in a neutral periodic cell, Ti₈Sn₈O₃₂. It has a cutoff of 600 eV, mostly the GW potentials, a correction for Pulay stress, and 6 k-points, moved a quarter of a step off Γ. The learned potential PET-MAD searched for distortions from 34 shaken starts, and PBEsol relaxed its lowest 3 minima and went on from the lowest. Each functional relaxed the atoms and the lattice itself, and went on downhill wherever a vibration at Γ was unstable, alone or with a strain, whose stiffness was taken from the learned potential. So only distortions with this cell's period were tried. Force constants are by central differences: along all 141 directions in PBEsol, and along the soft and polar ones (20 in r²SCAN+rVV10 and 20 in the LDA) in the others, with PBEsol's between the rest. Optical permittivities and Born charges are by perturbation theory, which VASP doesn't have for meta-GGAs. So each permittivity that is labelled r²SCAN+rVV10 has that functional's structure and forces, but PBEsol's optical part and Born charges on that structure. For fields of 1 MV/cm, the atoms are relaxed at fixed strain under the field's forces on their zero-field Born charges, with the symmetry that the field leaves. Gaps are on a finer mesh through Γ. A hybrid's is for the r²SCAN+rVV10 structure, as PBEsol's gap there plus the hybrid's change from it on a coarse mesh. The dielectric-dependent hybrid is PBE0 with its share of exact exchange set to 1 over PBEsol's mean optical permittivity there.", "definitions": "Permittivities are relative and at fixed strain, for one domain with classical ions at 0 K, and have no part from moving walls, hopping defects or carriers. a, b and c are the conventional axes of the ideal rutile structure, as this cell deforms them. Where it shears them, values along a, b and c are along the three perpendicular directions that lie nearest to them. A mean is a third of the trace. A numerical range is for every force constant being 0.1 eV/Å² stiffer or softer, and a permittivity is given as over a value where a direction that carries a dipole is too flat to resolve. The permittivity between two fields is the change in electric displacement over the change in field, each applied to the relaxed cell. An axis's soft mode is the lowest transverse vibration that gives at least a tenth of the ions' permittivity along it, or else the one that gives most. Where several give about a tenth, a slight change in the forces can change which that is. A negative frequency is an imaginary one. A polar distortion is one that allows a polarisation which the ions on their ideal sites wouldn't, and may be only a dopant's off-centring. Shifts are from the nearest ideal sites, less the anions' mean shift. Their polarisation has no part from the electrons, and includes that of the atoms that move around a dopant or vacancy, which isn't ferroelectricity. Space groups hold within 0.012 Å, and coordinations are Hoppe's effective ones. A cell's framework is the bonds of the cations on Ti's sites, up to 1.3 times each one's mean length. The cell counts as its phase while it keeps most of the ideal framework's bonds, gains few others, and keeps roughly its shape, so it may be tilted, distorted, or rebuilt around a dopant.", "known_errors": ["Against measurements, where the first method is judged by marks that were set beforehand. In these checks alone, a cell with any polar distortion counts as having a 1/ε of 0, since none of the measured crystals is ferroelectric.", "1/ε of rutile, anatase, SnO₂ and GeO₂ at room temperature, in r²SCAN+rVV10, PBEsol and the LDA: 7 values are off by a mean 27%, 31% and 21%, or with signs −23%, −31% and −19% (mark 20%). That misses.", "1/ε of rutile, titanates and BaZrO₃ under 50 K, in r²SCAN+rVV10, PBEsol and the LDA: 6 values are off by a mean 32%, 49% and 31%, or with signs −27%, −49% and −2.7% (mark 20%). That misses.", "1/ε between undoped oxides or their axes, in r²SCAN+rVV10, PBEsol and the LDA: 20 changes are off by 23%, 24% and 26% of their mean size (mark 50%); the sign is right in 20, 20 and 20 of 20 (mark 80%). That passes. Scored again afterwards, with each polar cell's own permittivity: 20 changes are off by 24%, 26% and 26% of their mean size; the sign is right in 20, 19 and 20 of 20.", "SrTiO₃'s permittivity between ±1 MV/cm at room temperature, from a fit that is probably extrapolated, and which of two directions in rutile a field lowers more, in r²SCAN+rVV10, PBEsol and the LDA: 1 value is off by 39%, 54% and 17%, or with signs 39%, 54% and 17% (mark 30%); the sign is right in 1, 1 and 1 of 1 (mark 100%). That misses.", "Undoped oxides' soft modes at room temperature, in r²SCAN+rVV10, PBEsol and the LDA: 11 values are off by a mean 17%, 27% and 15%, or with signs −14%, −27% and −9% (mark 15%). That misses.", "Undoped oxides' lattice constants at room temperature, in r²SCAN+rVV10, PBEsol and the LDA: 12 values are off by a mean 0.2%, 0.3% and 1.2%, or with signs −0.2%, −0.3% and −1.2% (mark 0.5%). That passes.", "Undoped oxides' optical permittivity, which for the first method is PBEsol's on its structure, in r²SCAN+rVV10, PBEsol and the LDA: 7 values are off by a mean 15%, 16% and 15%, or with signs 15%, 16% and 15% (mark 10%). That misses.", "Undoped oxides' gaps, mostly optical ones, in HSE06, the dielectric-dependent hybrid, r²SCAN+rVV10, PBEsol and the LDA: 18 values are off by a mean 8%, 6%, 29%, 42% and 40%, or with signs −2.6%, 3.0%, −29%, −42% and −40% (mark 10%); 11 changes are off by 38%, 20%, 38%, 48% and 43% of their mean size (mark 50%); the sign is right in 10, 11, 10, 9 and 10 of 11 (mark 80%). That passes.", "No superlattice has a check against measurements.", "Undoped rutile TiO₂ is much too soft here. Its permittivity in r²SCAN+rVV10 is about 270 along a and 440 along c, against a measured 90 and 167 at room temperature, and 115 and 251 at 4 K (Samara and Peercy). So it probably turns polar too readily with strain or dopants. In PBEsol even the stress-free crystal distorts, by its vibration at (½, ½, ¼), which the real one doesn't.", "A ferroelectric cell's permittivity is that of one frozen domain. So a dopant or strain that makes it more polar can lower it here, and yet raise it at room temperature, by bringing the Curie point nearer. No such permittivity has a check against measurements.", "A finer k-mesh moved a soft mode's force constant by up to 0.1 eV/Å² in rutile, anatase and SrTiO₃, which is about 3% of a permittivity of 100, and 30% of one of 1,000. Equivalent axes can differ by as much. Four cases were repeated whole on finer meshes, which moved their gaps by under 1%.", "In the first 63 repeats in Quantum ESPRESSO, with other potentials, PBEsol's 1/ε differed by a median 3%. Soft crystals differed more: KTaO₃'s permittivity was about 330 here and 2,500 there, and BaO's 109 and 75.", "The learned potential slightly favours polar forms. Of the first 135 cells that were searched again from another seed, two ended lower, by 1 and 4 meV per formula unit. "], "static_permittivity_normal_to_the_layers": {"r²SCAN+rVV10": 22.6, "PBEsol": 24.7, "LDA": 23.5}, "static_permittivity_along_a_b_c": {"r²SCAN+rVV10": [23.6, 22.5, 102], "PBEsol": [23.3, 22.4, 86.6], "LDA": [25.4, 24.2, 107]}, "mean_static_permittivity": {"r²SCAN+rVV10": 49.5, "PBEsol": 44.1, "LDA": 52.2}, "principal_static_permittivities": {"r²SCAN+rVV10": [19.6, 22.7, 106], "PBEsol": [18.6, 24.7, 89.0], "LDA": [20.4, 23.6, 113]}, "optical_permittivity_along_a_b_c": {"PBEsol on the r²SCAN+rVV10 structure": [5.26, 5.18, 6.25], "PBEsol": [5.21, 5.13, 6.18], "LDA": [5.22, 5.15, 6.22]}, "normal to the layers": {"static_permittivity's_numerical_range": {"r²SCAN+rVV10": [22.3, 22.8], "PBEsol": [24.3, 25.0], "LDA": [23.2, 23.9]}, "permittivity_between_fields_of_±1_MV_per_cm": {"r²SCAN+rVV10": 22.6, "PBEsol": 24.6, "LDA": 23.5}, "polarisation_gained_in_each_field_uC_per_cm2": {"r²SCAN+rVV10": [1.91, 1.91], "PBEsol": [2.09, 2.09], "LDA": [1.99, 1.99]}, "energy_stored_in_each_field_J_per_cm3": {"r²SCAN+rVV10": [0.95, 0.95], "PBEsol": [1.04, 1.04], "LDA": [0.99, 0.99]}}, "soft_mode_along_a_b_c_per_cm": {"r²SCAN+rVV10": [234, 234, 64], "PBEsol": [216, 216, 81], "LDA": [223, 219, 60]}, "its_share_of_the_ions'_permittivity": {"r²SCAN+rVV10": [0.3, 0.4, 0.25], "PBEsol": [0.28, 0.41, 0.35], "LDA": [0.2, 0.17, 0.24]}, "the_cell's_lowest_and_highest_optical_vibration_per_cm": {"PBEsol": [60, 784]}, "gap_eV": {"r²SCAN+rVV10": 2.46, "PBEsol": 1.82, "LDA": 1.98, "HSE06": 3.58, "dielectric-dependent hybrid": 3.64}, "dielectric-dependent_hybrid's_share_of_exact_exchange": 0.18, "space_group": {"r²SCAN+rVV10": "P-1", "PBEsol": "P-1", "LDA": "P-1"}, "a_b_c_A": {"r²SCAN+rVV10": [4.685, 4.691, 3.084], "PBEsol": [4.706, 4.713, 3.085], "LDA": [4.656, 4.665, 3.063]}, "angles_deg": {"r²SCAN+rVV10": [89.8, 90.2, 90.9], "PBEsol": [89.7, 90.3, 91.1], "LDA": [89.8, 90.3, 90.9]}, "volume_per_formula_unit_A3": {"r²SCAN+rVV10": 33.89, "PBEsol": 34.2, "LDA": 33.26}, "mean_polar_shift_of_Ti_along_a_b_c_A": {"r²SCAN+rVV10": [0.0, 0.0, 0.0], "PBEsol": [0.0, 0.0, 0.0], "LDA": [0.0, 0.0, 0.0]}, "what_explains_them_in_r²SCAN+rVV10": {"by_element": {"Ti": {"mean_bond_A": 1.952, "shortest_bond_A": 1.825, "coordination": 5.3, "largest_shift_A": 0.22, "mean_PBEsol_born_charge_along_a_b_c_e": [4.96, 4.8, 7.06]}, "Sn": {"mean_bond_A": 2.038, "shortest_bond_A": 2.021, "coordination": 6.0, "largest_shift_A": 0.06, "mean_PBEsol_born_charge_along_a_b_c_e": [4.6, 4.64, 4.41]}, "O": {"largest_shift_A": 0.12, "mean_PBEsol_born_charge_along_a_b_c_e": [-2.39, -2.36, -2.87]}}, "framework's_bonds": {"ideal": 96, "lost": 0, "new": 0}, "valence_edge": {"over_the_mean_potential_at_the_oxygen_cores_eV": 122.7, "elements'_shares": {"O": 0.99}}, "conduction_edge": {"over_the_mean_potential_at_the_oxygen_cores_eV": 125.15, "elements'_shares": {"Ti": 0.5, "Sn": 0.26, "O": 0.24}}}, "changes": {"from": "rutile TiO₂, stress-free", "1000 over the mean static permittivity": {"r²SCAN+rVV10": 17.1, "PBEsol": 20.6, "LDA": 15.1, "methods_agree_on_the_sign": "yes"}, "the gap, in eV": {"r²SCAN+rVV10": 0.25, "PBEsol": -0.05, "LDA": 0.14, "HSE06": 0.18, "dielectric-dependent hybrid": 0.64, "methods_agree_on_the_sign": "no"}}, "r²SCAN+rVV10_structure": {"cell_A": [[-0.011, 0.011, 6.169], [4.721, -4.728, -0.017], [9.295, 9.308, 0.0]], "fractional_positions": {"Ti": "0.2482 0.4680 0.0044; 0.7482 0.4680 0.0044; 0.0154 0.9772 0.0048; 0.2518 0.0320 0.2456; 0.5154 0.9772 0.0048; 0.7518 0.0320 0.2456; 0.9846 0.5228 0.2452; 0.4846 0.5228 0.2452", "Sn": "0.2496 0.5000 0.4957; 0.7496 0.5000 0.4957; 0.0002 0.0000 0.4957; 0.2504 0.0000 0.7543; 0.5002 0.0000 0.4957; 0.7504 0.0000 0.7543; 0.9998 0.5000 0.7543; 0.4998 0.5000 0.7543", "O": "0.9990 0.4974 0.0985; 0.2455 0.1949 0.0042; 0.2529 0.8104 0.0041; 0.4990 0.4974 0.0985; 0.7455 0.1949 0.0042; 0.7529 0.8104 0.0041; 0.0010 0.0026 0.1515; 0.0011 0.0041 0.3385; 0.2545 0.3051 0.2458; 0.5010 0.0026 0.1515; 0.5011 0.0041 0.3385; 0.7545 0.3051 0.2458; 0.2471 0.6896 0.2459; 0.7471 0.6896 0.2459; 0.9996 0.4994 0.3935; 0.9998 0.5014 0.5972; 0.2508 0.1963 0.4968; 0.2495 0.8039 0.4952; 0.4996 0.4994 0.3935; 0.4998 0.5014 0.5972; 0.7508 0.1963 0.4968; 0.7495 0.8039 0.4952; 0.0002 0.9986 0.6528; 0.0004 0.0006 0.8565; 0.2492 0.3037 0.7532; 0.5002 0.9986 0.6528; 0.5004 0.0006 0.8565; 0.7492 0.3037 0.7532; 0.2505 0.6961 0.7548; 0.7505 0.6961 0.7548; 0.9989 0.4959 0.9115; 0.4989 0.4959 0.9115"}}, "run_times": ["a search with the learned potential PET-MAD, 3 runs (24 to 48 atoms): 56 to 230 s each on 16 vCPUs (AMD EPYC, Intel Xeon).", "PBEsol relaxation in VASP, 4 runs (48 atoms): 675 to 1,429 s each on 32 vCPUs (AMD EPYC).", "PBEsol forces on displaced atoms in VASP, 5 runs (48 atoms): 3,431 to 4,535 s each on 32 vCPUs (AMD EPYC).", "r²SCAN+rVV10 relaxation in VASP, 2 runs (48 atoms): 1,403 to 2,630 s each on 32 vCPUs (AMD EPYC).", "PBEsol permittivity and Born charges by perturbation theory in VASP, 2 runs (48 atoms): 2,449 to 3,779 s each on 32 vCPUs (AMD EPYC).", "r²SCAN+rVV10 forces on displaced atoms in VASP, 5 runs (48 atoms): 1,397 to 2,710 s each on 32 vCPUs (AMD EPYC, Intel Xeon).", "r²SCAN+rVV10 relaxation under constant forces in VASP (48 atoms): 1,193 s on 32 vCPUs (AMD EPYC).", "r²SCAN+rVV10 levels on a fine mesh in VASP (48 atoms): 971 s on 32 vCPUs (AMD EPYC).", "PBEsol relaxation under constant forces in VASP (48 atoms): 669 s on 32 vCPUs (AMD EPYC).", "PBEsol levels on a fine mesh in VASP, 2 runs (48 atoms): 717 to 729 s each on 32 vCPUs (AMD EPYC).", "LDA relaxation in VASP (48 atoms): 1,020 s on 32 vCPUs (AMD EPYC).", "LDA forces on displaced atoms in VASP, 3 runs (48 atoms): 682 to 2,615 s each on 32 vCPUs (AMD EPYC).", "LDA permittivity and Born charges by perturbation theory in VASP (48 atoms): 3,855 s on 32 vCPUs (AMD EPYC).", "LDA relaxation under constant forces in VASP (48 atoms): 949 s on 32 vCPUs (AMD EPYC).", "LDA levels on a fine mesh in VASP (48 atoms): 463 s on 32 vCPUs (Intel Xeon).", "HSE06 single point in VASP, 3 runs (24 to 48 atoms): 648 to 1,440 s each on 32 vCPUs (AMD EPYC, Intel Xeon).", "dielectric-dependent hybrid single point in VASP (48 atoms): 1,623 s on 32 vCPUs (AMD EPYC).", "PBEsol relaxation in VASP, 6 runs (24 atoms): 154 to 585 s each on 16 vCPUs (AMD EPYC, Intel Xeon).", "PBEsol forces on displaced atoms in VASP, 9 runs (24 atoms): 512 to 931 s each on 16 vCPUs (AMD EPYC, Intel Xeon).", "r²SCAN+rVV10 relaxation in VASP, 3 runs (24 atoms): 811 to 1,492 s each on 16 vCPUs (AMD EPYC).", "PBEsol permittivity and Born charges by perturbation theory in VASP, 2 runs (24 atoms): 1,226 to 1,533 s each on 16 vCPUs (AMD EPYC).", "r²SCAN+rVV10 forces on displaced atoms in VASP, 4 runs (24 atoms): 730 to 854 s each on 16 vCPUs (Intel Xeon).", "LDA relaxation in VASP, 2 runs (24 atoms): 320 to 877 s each on 16 vCPUs (AMD EPYC).", "LDA forces on displaced atoms in VASP, 2 runs (24 atoms): 286 to 532 s each on 16 vCPUs (AMD EPYC, Intel Xeon).", "PBEsol levels on a fine mesh in VASP, 2 runs (24 atoms): 229 to 295 s each on 16 vCPUs (AMD EPYC, Intel Xeon)."]}